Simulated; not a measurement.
{"formula": "La4MgTi3O12", "space_group": "P-1", "property": "electric field gradients and quadrupole couplings", "method": {"name": "r²SCAN+U (U = 1.4 eV on Ti)", "program": "dft", "known_error": "In our tests on 74 crystals, none a known magnet or with a U, 83 quadrupole couplings lay typically 10% from the measured ones, but small ones can be far off, and in four salts with nearly degenerate d orbitals Fe's Mössbauer splittings were mostly 1.6 to 3 times too large."}, "notes": ["The gradients are for atoms at rest. Vzz is the tensor's principal value of largest size. A coupling is the size of eQVzz/h, for the isotope's tabulated quadrupole moment Q (Stone, IAEA, INDC(NDS)-0833, 2021). A site's number counts its element's sites in the structure's order.", "The gradients are those of the magnetic state, whose order, uneven filling of the orbitals or slight distortion can give a site a gradient or an asymmetry that the structure's symmetry forbids. Where it makes a site's atoms differ, the largest is given. An NQR line leaves out the hyperfine field of that order, which would split it.", "The remaining notes are on the crystal's structure and ground state.", "r²SCAN+U can choose the wrong magnetic order, or give one to a crystal that really has none.", "A U can give moments to a compound with one d electron that really has none, as it does the metal SrVO₃, and VO₂, whose ions really pair."], "caution": "Some of these results are doubtful; see the notes after them.", "values": {"sites": {"La1": {"Vzz_1e21_V_per_m2": -11.3, "asymmetry": 0.41, "Vzz_axis": "at 46° to its shortest bond (to O)", "isotope": "139La", "quadrupole_coupling_size_MHz": 56.3, "highest_NQR_line_MHz": 11.9}, "La2": {"Vzz_1e21_V_per_m2": -11.0, "asymmetry": 0.66, "Vzz_axis": "at 43° to its shortest bond (to O)", "isotope": "139La", "quadrupole_coupling_size_MHz": 55.0, "highest_NQR_line_MHz": 11.3}, "Mg": {"Vzz_1e21_V_per_m2": -0.64, "asymmetry": 0.29, "isotope": "25Mg", "quadrupole_coupling_size_MHz": 3.06, "highest_NQR_line_MHz": 0.903}, "Ti1": {"Vzz_1e21_V_per_m2": -5.55, "asymmetry": 0.73, "isotope": "49Ti", "quadrupole_coupling_size_MHz": 33.2, "highest_NQR_line_MHz": 6.7}, "Ti2": {"Vzz_1e21_V_per_m2": -1.45, "asymmetry": 0.47, "isotope": "49Ti", "quadrupole_coupling_size_MHz": 8.67, "highest_NQR_line_MHz": 1.82}, "Ti3": {"Vzz_1e21_V_per_m2": 4.27, "asymmetry": 0.59, "isotope": "49Ti", "quadrupole_coupling_size_MHz": 25.5, "highest_NQR_line_MHz": 5.26}, "O1": {"Vzz_1e21_V_per_m2": 0.59, "asymmetry": 0.52, "isotope": "17O", "quadrupole_coupling_size_MHz": 0.365, "highest_NQR_line_MHz": 0.105}, "O2": {"Vzz_1e21_V_per_m2": 1.18, "asymmetry": 0.79, "isotope": "17O", "quadrupole_coupling_size_MHz": 0.733, "highest_NQR_line_MHz": 0.201}, "O3": {"Vzz_1e21_V_per_m2": -1.19, "asymmetry": 0.68, "isotope": "17O", "quadrupole_coupling_size_MHz": 0.74, "highest_NQR_line_MHz": 0.206}, "O4": {"Vzz_1e21_V_per_m2": -1.58, "asymmetry": 0.6, "isotope": "17O", "quadrupole_coupling_size_MHz": 0.976, "highest_NQR_line_MHz": 0.276}, "O5": {"Vzz_1e21_V_per_m2": -1.36, "asymmetry": 0.43, "isotope": "17O", "quadrupole_coupling_size_MHz": 0.841, "highest_NQR_line_MHz": 0.244}, "O6": {"Vzz_1e21_V_per_m2": 1.26, "asymmetry": 0.9, "isotope": "17O", "quadrupole_coupling_size_MHz": 0.779, "highest_NQR_line_MHz": 0.209}}}, "structure": {"cell": {"a": 5.6, "b": 5.631, "c": 7.894, "alpha": 89.15, "beta": 90, "gamma": 89.62}, "sites": [["La", "2i", 0.0107, 0.4543, 0.2476], ["La", "2i", 0.496, 0.9628, 0.2489], ["Mg", "1a", 0, 0, 0], ["Ti", "1b", 0, 0, 0.5], ["Ti", "1e", 0.5, 0.5, 0], ["Ti", "1h", 0.5, 0.5, 0.5], ["O", "2i", 0.0812, 0.9836, 0.7463], ["O", "2i", 0.2243, 0.7058, 0.0419], ["O", "2i", 0.2115, 0.6989, 0.4575], ["O", "2i", 0.2952, 0.204, 0.4574], ["O", "2i", 0.2929, 0.2215, 0.0432], ["O", "2i", 0.4191, 0.4868, 0.7569]], "relaxed_in": "r²SCAN+U (U = 1.4 eV on Ti)", "starting_structure": "a calculated one from the Materials Project"}, "ground_state": {"method": "r²SCAN+U", "program": "dft", "energy_above_hull_meV_per_atom": 2, "magnetic_order": "ferromagnetic", "kind_of_order_is_decided_in_this_method": false}, "notes_on_the_results": {"notes": ["Where the asymmetry is near 1, Vzz's sign and axis say little.", "The remaining notes are on the crystal's structure and ground state.", "Learned potentials relaxed some other structures of this formula and put them higher, and DFT didn't calculate them, so one may still be lower.", "The magnetic order is undecided, since the lowest states are too close to rank with confidence.", "The gap depends on the order: in r²SCAN+U and on the same k-points, another state, with opposed spins and no net moment, has a gap that is 0.09 eV wider.", "The electrons with a U may settle in several states, and this is the lowest that a search found in this cell."]}, "run_times": {"this_property": ["r²SCAN+U single point with electric field gradients (20 atoms, 192 k-points, spin-polarised): 58 s on 16 vCPUs (AMD EPYC)."]}}